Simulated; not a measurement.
{"formula": "C32H30Mn2N2O10", "space_group": "P-1", "property": "Bader charges", "method": {"name": "r²SCAN+rVV10, with Bader's analysis of the density", "program": "our DFT code", "known_error": "In our tests on over 100 crystals, our DFT code's and VASP's mean charges of an element differed by 0.01 e in the median, and by about 0.3 e at most, in perchlorates, where our DFT code's match a calculation with all the electrons."}, "notes": ["Sites are numbered by element in the order of the structure's list, and are given only where an element's atoms differ by 0.05 e or more.", "A Bader charge is not an oxidation state: in a salt it's usually smaller, and in an alloy it also counts how the atoms share the space.", "Our own script averages the atoms' charges, and gives any maximum of the density on a bond between two like atoms of a non-metal or metalloid to those atoms.", "The remaining notes are on the crystal's structure and ground state.", "Without a U, the gap in r²SCAN+rVV10 of a compound with moments on an open d shell can be several times too narrow.", "r²SCAN+rVV10 can choose the wrong magnetic order, or give one to a crystal that really has none."], "values": {"mean_charges_e": {"N": -1.35, "H": 0.14, "Mn": 1.57, "C": 0.26, "O": -1.29}, "charges_of_unlike_sites_e": {"H1": 0.06, "H2": 0.04, "H3": 0.09, "H4": 0.06, "H5": 0.07, "H6": 0.05, "H7": 0.04, "H8": 0.09, "H9": 0.08, "H10": 0.05, "H11": 0.04, "H12": 0.64, "H13": 0.11, "H14": 0.64, "H15": 0.03, "C1": 0.52, "C2": -0.05, "C3": 1.71, "C4": -0.04, "C5": -0.01, "C6": -0.01, "C7": -0.02, "C8": -0.06, "C9": 0.55, "C10": 0.0, "C11": -0.05, "C12": 0.0, "C13": -0.01, "C14": -0.02, "C15": 1.69, "C16": -0.04}, "mean_basin_volumes_Å3": {"N": 13.3, "H": 5.7, "Mn": 10.4, "C": 9.7, "O": 16.4}}, "structure": {"cell": {"a": 7.583, "b": 8.044, "c": 13.538, "alpha": 77.2, "beta": 74.75, "gamma": 63.5}, "sites": [["N", "2i", 0.0095, 0.1389, 0.3007], ["H", "2i", 0.0782, 0.4601, 0.5956], ["H", "2i", 0.1258, 0.3643, 0.937], ["H", "2i", 0.148, 0.9077, 0.7853], ["H", "2i", 0.1176, 0.0342, 0.0594], ["H", "2i", 0.1915, 0.3865, 0.7458], ["H", "2i", 0.1765, 0.4773, 0.4075], ["H", "2i", 0.2017, 0.6315, 0.9627], ["H", "2i", 0.1923, 0.1801, 0.3734], ["H", "2i", 0.3485, 0.7401, 0.3006], ["H", "2i", 0.3798, 0.9516, 0.9444], ["H", "2i", 0.4491, 0.6226, 0.0539], ["H", "2i", 0.4013, 0.1573, 0.568], ["H", "2i", 0.4706, 0.131, 0.2258], ["H", "2i", 0.4544, 0.3179, 0.5845], ["H", "2i", 0.4658, 0.348, 0.8052], ["Mn", "2i", 0.241, 0.8323, 0.5637], ["C", "2i", -0.0078, 0.0994, 0.2132], ["C", "2i", 0.0143, 0.3719, 0.8977], ["C", "2i", 0.0172, 0.2368, 0.5751], ["C", "2i", 0.0522, 0.3821, 0.7908], ["C", "2i", 0.0446, 0.585, 0.3781], ["C", "2i", 0.0888, 0.6079, 0.2615], ["C", "2i", 0.1418, 0.0671, 0.1267], ["C", "2i", 0.1687, 0.6258, 0.0462], ["C", "2i", 0.18, 0.1495, 0.3021], ["C", "2i", 0.2702, 0.6132, 0.2045], ["C", "2i", 0.3082, 0.6192, 0.0976], ["C", "2i", 0.3225, 0.0738, 0.1285], ["C", "2i", 0.3376, 0.1194, 0.2188], ["C", "2i", 0.4188, 0.6231, 0.2547], ["C", "2i", 0.4681, 0.5495, 0.6772], ["C", "2i", 0.4935, 0.0308, 0.0438], ["O", "2i", 0.1074, 0.7788, 0.4632], ["O", "2i", 0.1931, 0.1104, 0.5779], ["O", "2i", 0.378, 0.5276, 0.6169], ["O", "2i", 0.4559, 0.708, 0.6821], ["O", "2i", 0.487, 0.8085, 0.438]], "relaxed_in": "r²SCAN+rVV10", "starting_structure": "a measured one from the Crystallography Open Database"}, "ground_state": {"method": "r²SCAN+rVV10", "program": "our DFT code", "energy_above_hull_meV_per_atom": 156, "magnetic_order": "antiferromagnetic"}, "notes_on_the_results": {"notes": ["The remaining notes are on the crystal's structure and ground state.", "Its volume ends 6% smaller than in the measured structure from which it began. The calculation leaves out thermal and zero-point expansion."]}, "run_times": {"this_property": ["Our DFT code, r²SCAN+rVV10 single point with Bader charges (76 atoms, 60 k-points, spin-polarised): 5.0 min on 16 vCPUs (AMD EPYC)."]}}